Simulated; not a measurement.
{"formula": "Gd2Ti2O7", "space_group": "Cmc2_1", "property": "band gap and magnetic moments under pressure", "method": {"name": "r²SCAN, from cells of slightly less and more volume with the shape and atoms relaxed, at 0 K", "program": "dft", "known_error": "In our tests of r²SCAN on nine mostly stiff crystals without moments, the gap's dE/d ln V was on average 1.0 eV from the measured one and its dE/dP 7 meV per GPa, though a soft crystal's error per GPa can be many times that, and those tests say nothing of a magnet's slopes."}, "notes": ["The remaining notes are on the crystal's structure and ground state.", "In a wide-gap oxide of Ti, V, Nb, Ta, Mo or W, the gap in r²SCAN is typically 0 to 15% below the measured edge of absorption, by our tests.", "r²SCAN can choose the wrong magnetic order, or give one to a crystal that really has none."], "caution": "Some of these results are doubtful; see the notes after them.", "structure": {"cell": {"a": 3.755, "b": 25.129, "c": 5.617}, "sites": [["Gd", "4a", 0, 0.0476, 0], ["Gd", "4a", 0, 0.2049, 0.4392], ["Ti", "4a", 0, 0.3374, 0.495], ["Ti", "4a", 0, 0.4346, 0.0245], ["O", "4a", 0, 0.0474, 0.5781], ["O", "4a", 0, 0.149, 0.0568], ["O", "4a", 0, 0.2776, 0.7018], ["O", "4a", 0, 0.2983, 0.2292], ["O", "4a", 0, 0.3731, 0.8814], ["O", "4a", 0, 0.4107, 0.3606], ["O", "4a", 0, 0.4814, 0.7585]], "relaxed_in": "r²SCAN", "starting_structure": "a guess, made by putting other elements into another crystal's structure, and relaxing or resizing it with learned potentials"}, "values": {"gap_slope_with_pressure_meV_per_GPa": null, "gap_slope_with_log_volume_eV": null, "least_direct_gap_slope_with_log_volume_eV": null, "log_moment_slope_with_log_volume": 0.03, "hydrostatic_bulk_modulus_GPa": 143}, "measured": ["Measured on Gd2Ti2O7 (Fd-3m): bulk modulus 176 GPa (high-pressure X-ray diffraction)."], "ground_state": {"method": "r²SCAN", "program": "dft", "energy_above_hull_meV_per_atom": 30, "band_gap_eV": 3.47, "magnetic_order": "ferrimagnetic", "kind_of_order_is_decided_in_this_method": false}, "notes_on_the_results": {"notes": ["With 2% less and more volume (steps of 0.02 in ln V), and the shape and atoms relaxed, in the same magnetic order, the pressure changes by +3.01 and −2.73 GPa, which is a bulk modulus of 143 GPa. Each 1% of volume changes a by −0.05%, b by 0.42% and c by 0.63%.", "The r²SCAN gap changes by −63 meV when squeezed and by +46 meV when stretched. Those make no single slope. The squeezed side alone gives a dE/d ln V of 3.13 eV and the stretched side 2.32, and neither counts as a result.", "The least direct gap changes by −30 meV when squeezed and by +5 meV when stretched. Those make no single slope. The squeezed side alone gives a dE/d ln V of 1.48 eV and the stretched side 0.24, and neither counts as a result.", "The integral of the spin density's size, which is 1.28 μB per atom, changes by −0.06% when squeezed and by +0.06% when stretched, so d ln m/d ln V is 0.03. The net moment doesn't change.", "The remaining notes are on the crystal's structure and ground state.", "The crystal lies 30 meV per atom above another structure of this formula, one from the Materials Project in space group Fd-3m.", "The magnetic order is undecided, since the lowest states are too close to rank with confidence.", "The gap depends on the order: in r²SCAN and on the same k-points, another state, with opposed spins and no net moment, has a gap that is 0.11 eV wider."]}, "run_times": {"this_property": ["r²SCAN relaxation in a fixed cell, 7 runs (22 atoms, 160 k-points, spin-polarised): from 76 s (4 steps) to 3.0 min (7 steps) on 16 vCPUs (AMD EPYC), summing to 16 min.", "r²SCAN single point with band energies, 3 runs (22 atoms, 160 k-points, spin-polarised): from 43 s (bands at 39 k-points) to 46 s (bands at 40 k-points) on 16 vCPUs (AMD EPYC), summing to 2.2 min.", "Together these used 4.8 vCPU-hours."]}}